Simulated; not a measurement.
{"formula": "K3NaSn3Se8", "space_group": "P4/nbm", "property": "relaxed structure and ground state", "method": {"name": "SCAN", "program": "VASP 6.6.1", "in_general": "The crystal is relaxed with density functional theory in VASP, a plane-wave PAW code, using SCAN, a meta-GGA functional, with spin. DFT starts from a learned potential's guess (PET-MAD or PET-OMat) where that lies near the starting structure, and from the starting structure too where the guess goes far. A few collinear magnetic orders are tried wherever a moment survives, and the relaxation keeps the starting symmetry unless such an order lowers it. All this is at 0 K, for perfectly ordered crystals, without zero-point energy, spin–orbit coupling, a Hubbard U or long-range dispersion forces. VASP gives the energies, forces and stresses, and our own optimiser moves the atoms and the cell, with the stress corrected for the finite cutoff."}, "values": {"volume_Å3_per_atom": 30.69, "density_g_per_cm3": 4.07, "formation_energy_eV_per_atom": -0.876, "band_gap_eV": 1.84, "least_direct_gap_eV": 1.85, "magnetic_order": "none"}, "structure": {"origin_choice": 2, "cell": {"a": 8.188, "c": 13.733}, "sites": [["K", "2a", 0.25, 0.25, 0], ["K", "4g", 0.25, 0.25, 0.2763], ["Na", "2c", 0.75, 0.25, 0], ["Sn", "2d", 0.75, 0.25, 0.5], ["Sn", "4h", 0.75, 0.25, 0.2443], ["Se", "8m", 0.069, 0.931, 0.1454], ["Se", "8m", 0.0856, 0.9144, 0.6235]], "relaxed_in": "SCAN", "starting_structure": "a measured one from the Crystallography Open Database", "before_relaxation": {"space_group": "P4/nbm", "origin_choice": 2, "cell": {"a": 8.121, "c": 13.672}, "sites": [["K", "2a", 0.25, 0.25, 0], ["K", "4g", 0.25, 0.25, 0.2773], ["Na", "2c", 0.75, 0.25, 0], ["Sn", "2d", 0.75, 0.25, 0.5], ["Sn", "4h", 0.75, 0.25, 0.2458], ["Se", "8m", 0.0689, 0.9311, 0.1473], ["Se", "8m", 0.0858, 0.9142, 0.622]]}}, "measured": ["Measured at an unlisted temperature: a = 8.121 Å and c = 13.672 Å (Chen et al., Acta Crystallographica C, 2000; COD 2011406). The relaxed volume is 2.1% larger. In the measured cell, the relaxed fractional coordinates put every atom within 0.03 Å of its measured place."], "notes_on_the_results": {"notes": ["Relaxed K₃NaSn₃Se₈: space group P4/nbm, 30 atoms in the primitive cell, 30.69 Å³ per atom, 4.07 g/cm³", "Neighbours: K1 has 8 Se at 3.61 Å. K2 has 8 Se (4 at 3.36 and 4 at 3.50 Å). Na has 4 Se at 2.90 Å [NaSe₄ tetrahedron, angles 93 to 118°]. Sn1 and Sn2 have 4 Se at 2.50 to 2.63 Å [SnSe₄ tetrahedron, angles 93 to 116°]. Se1 has 1 Sn at 2.50 Å, 1 Na at 2.90 Å and 4 K (2 at 3.50 and 2 at 3.61 Å). Se2 has 2 Sn at 2.55 and 2.63 Å (85° apart) and 2 K at 3.36 Å. The shortest Na–Sn distance is 3.36 Å, Sn–Sn 3.51 Å and K–K 3.79 Å.", "Formation energy: −0.876 eV per atom, from bcc K (space group Im-3m), bcc Na (space group Im-3m), grey Sn (space group Fd-3m) and trigonal Se (space group P3_121).", "Magnetism: no moments survive from a start with parallel spins.", "Band gap (SCAN): 1.84 eV, indirect, from a point near k = (0.13, 0.13, 0) to Γ. At their nearest, the two edges' k-points lie 0.14 Å⁻¹ apart. The least direct gap is 1.85 eV, at Γ. Here k is in the reciprocal axes of the conventional cell."]}, "run_times": {"this_calculation": ["The learned potential PET-MAD, first guess at the structure, which DFT may not use (30 atoms): 18 s on 4 vCPUs (AMD EPYC).", "VASP, SCAN single point, 2 runs (30 atoms): 71 min (36 k-points) and 1.9 h (8 k-points, spin-polarised, light settings) on 16 vCPUs (AMD EPYC).", "The learned potential PET-OMat, finite-difference Hessian to precondition DFT's relaxation (30 atoms): 10 s on 4 vCPUs (AMD EPYC).", "VASP, SCAN relaxation (30 atoms, 8 k-points, 10 steps): 2.7 h on 16 vCPUs (AMD EPYC).", "VASP, SCAN single point with band energies, unfinished (30 atoms, 18 k-points): 6.0 h on 16 vCPUs (AMD EPYC).", "VASP, SCAN single point with band energies (30 atoms, 36 k-points, bands at 82 k-points): 4.2 h on 16 vCPUs (AMD EPYC).", "Together these used 255 vCPU-hours."]}}